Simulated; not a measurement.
{"formula": "CsNaVTe3", "space_group": "Cmcm", "property": "magnetic ground state among collinear orders", "method": {"name": "r²SCAN+rVV10", "program": "dft", "known_error": "On insulators without a U in our tests, it told rightly whether a magnet has a net moment or is an antiferromagnet in 124 of 135, missed measured ordered moments by 0.4 μB on average, and gave an order to 9 of 22 that really have none. Its competing phases and elements may have used any of our builds. Put on one zero, their energies agreed within 0.13 meV per atom in nine of ten, but about one magnetic run in fifty ended in another state."}, "notes": ["The moments are spins alone, and a site's is that within a sphere whose radius is about 0.4 of its atom's shortest bond.", "A label such as Te1 counts that element's sites, in the structure's order.", "The values with spin–orbit coupling rest on a further run, with no atom moved and the spins started along c. All the others leave it out.", "Without a U, the gap in r²SCAN+rVV10 of a compound with moments on an open d shell can be several times too narrow."], "caution": "Some of these results are doubtful; see the notes after them.", "structure": {"cell": {"a": 8.063, "b": 14.235, "c": 7.623}, "sites": [["Cs", "4c", 0, 0.2371, 0.25], ["Na", "4c", 0, 0.5579, 0.25], ["V", "4c", 0, 0.9425, 0.25], ["Te", "4c", 0, 0.7684, 0.25], ["Te", "8e", 0.2157, 0, 0]], "relaxed_in": "r²SCAN+rVV10", "starting_structure": "a calculated one from the Alexandria database"}, "values": {"magnetic_order": "antiferromagnetic", "kind_of_order_is_decided_in_this_method": true, "net_moment_μB_per_formula_unit": 0.0, "site_moments_μB": {"V": [1.38, -1.38], "Te1": [0.1, -0.1], "Te2": [0.09, -0.09]}, "with_spin_orbit": {"sizes_of_spin_moments_μB": {"V": 1.4}}, "without_it_on_the_same_k_points": {"sizes_of_spin_moments_μB": {"V": 1.38}}, "list_of_orders": [{"order": "the ground state's order (spins opposed in none of the V–V pairs at 4.15 Å and half at 7.80 Å)", "energy_meV_per_magnetic_atom": -1.9}, {"order": "spins opposed in none of the V–V pairs at 4.15 Å and all at 7.80 Å", "energy_meV_per_magnetic_atom": -0.5}, {"order": "parallel spins", "energy_meV_per_magnetic_atom": 0}, {"order": "spins opposed in 1/4 of the V–V pairs at 4.15 Å and 3/4 at 7.80 Å", "energy_meV_per_magnetic_atom": 13.8}, {"order": "spins opposed in all of the V–V pairs at 4.15 Å and half at 7.80 Å", "energy_meV_per_magnetic_atom": 69}]}, "ground_state": {"method": "r²SCAN+rVV10", "program": "dft", "energy_above_hull_meV_per_atom": 71}, "notes_on_the_results": {"notes": ["By their coarse meshes of k-points, the list's energies can be several meV off.", "Spins are parallel out to 7.62 Å, and opposed in half of the V–V pairs at 7.80 Å and in all at 8.06 Å.", "This is the lowest state found from nine collinear starts. The list's distances and energies, per V, are from rougher runs with fewer k-points, on the structure relaxed from parallel spins. With the full k-points, and relaxed only where that promised a gain, this state lies 1.9 meV per V below parallel spins. Relaxing this order promised next to no gain, so its structure is the one to which the parallel start relaxed. The list leaves out further states, from +29 up."]}}